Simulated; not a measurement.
{"formula": "Ag2PuI6", "space_group": "R3", "property": "orbital make-up of the electronic states", "method": {"name": "r²SCAN+rVV10, with Löwdin's projections of the states", "program": "our DFT code", "known_error": "In our tests on 61 crystals, our DFT code and VASP agreed within 0.05 eV on a centre and 1 point on a share nine times in ten, but another choice of orbitals often changes a share by 10 to 60% of itself, and typically moves a centre by 0.1 eV, or by 0.3 for an early metal's d and 0.7 for a metal's p."}, "notes": ["Our DFT code projects the states on free atoms' orbitals, made orthogonal by Löwdin's method, and our own script averages over energy, so counts and shares are approximate.", "A shell's centre is the mean energy of the middle 80% of its filled states, over all its element's atoms, and its marks are the means around their 10% and 90% points. Its count includes its share of the bonds, so a formally empty shell has one too.", "Energies are from the valence-band top, and states are counted down to −12 eV, or −17 for Pu 6d and I 5p. A shell may have gaps between its marks, so its centre is a mean and needn't be a level. Weight in a distant band can pull a mark far out, and the centre too.", "In reality the 5f states of Pu are much changed by spin–orbit coupling and by correlation, which are left out, so their figures are only a rough guide.", "The shares of the highest filled and the lowest empty state are means over any states that are degenerate with them. Those within 0.3 eV can differ, since a flatter band nearby can outweigh that state.", "The rest of the states lies in shells that aren't named, such as most elements' outer s, or in no orbital, as between the atoms. Most metals' empty p shells aren't projected on, so their neighbours' counts and shares take in part of that weight.", "The d shell of Pu is wide enough to take in part of the neighbours' states, so its weight in the filled states can be too high.", "These states are calculated without spin–orbit coupling, which would split I 5p, and could mix or swap the make-up of the band edges.", "The remaining notes are on the crystal's structure and ground state.", "A partly filled 5f shell has several states in r²SCAN, and a calculation can end in one that is up to 0.1 eV per atom above the lowest, with another gap and another ranking of the magnetic orders.", "r²SCAN puts the filled 5f levels of plutonium too high and the empty ones too low, so the real gap may be much wider than r²SCAN's, as it was by 1.5 to 2 eV in our tests of three dioxides.", "The ground state's two gaps alone don't show whether spin–orbit coupling has inverted the bands.", "r²SCAN+rVV10 can choose the wrong magnetic order, or give one to a crystal that really has none."], "caution": "The crystal's structure or ground state is in some doubt; see the notes after the results.", "structure": {"cell": {"a": 7.278, "c": 21.108}, "sites": [["Ag", "3a", 0, 0, 0], ["Ag", "3a", 0, 0, 0.1635], ["Pu", "3a", 0, 0, 0.333], ["I", "9b", -0.006, 0.6541, 0.0843], ["I", "9b", -0.0021, 0.3368, 0.915]], "relaxed_in": "r²SCAN+rVV10", "starting_structure": "a calculated one from the Alexandria database"}, "values": {"filled_shells": {"Ag 4d": {"electrons_per_atom": 9.9, "centre_eV": -3.09, "lower_mark_eV": -3.9, "upper_mark_eV": -1.5}, "Pu 6d": {"electrons_per_atom": 2.4, "centre_eV": null, "lower_mark_eV": null, "upper_mark_eV": -1.4}, "Pu 5f": {"electrons_per_atom": 5.1, "centre_eV": -1.64, "lower_mark_eV": -2.3, "upper_mark_eV": -0.6}, "I 5p": {"electrons_per_atom": 5.2, "centre_eV": -2.06, "lower_mark_eV": -3.8, "upper_mark_eV": -0.5}}, "shares_within_0.3_eV_of_the_valence_band_top_percent": {"I 5p": 71, "Ag 4d": 20, "Pu 5f": 6, "Pu 6d": 1, "the rest": 1}, "shares_within_0.3_eV_of_the_conduction_band_bottom_percent": {"Pu 5f": 76, "I 5p": 20, "Ag 4d": 2, "the rest": 1}, "shares_of_the_highest_filled_state_percent": {"I 5p": 73, "Ag 4d": 21, "Pu 5f": 3, "Pu 6d": 2, "the rest": 1}, "shares_of_the_lowest_empty_state_percent": {"Pu 5f": 95, "I 5p": 4, "the rest": 1}, "other_spins_edge_below_the_valence_band_top_eV": 0.1, "other_spins_edge_above_the_conduction_band_bottom_eV": 1.67, "top_and_bottom_have_opposite_spins": false}, "ground_state": {"method": "r²SCAN+rVV10", "program": "our DFT code", "energy_above_hull_meV_per_atom": 19, "magnetic_order": "ferromagnetic", "kind_of_order_is_decided_in_this_method": false}, "notes_on_the_results": {"notes": ["Part of Pu 6d lies far down, among the s bands, which pull its lower mark down to −12.3 eV, and can pull its centre too, which comes out at −4.25 eV, so neither is given as a value.", "The remaining notes are on the crystal's structure and ground state.", "The crystal's relaxation moved far from the starting structure.", "The crystal's strongest bonds, judged by their lengths, formed layers before its relaxation, and now form a three-dimensional network.", "The ground state's moments on plutonium are the spins alone, without the orbital moments that spin–orbit coupling brings. The real moments on plutonium, and their order, may be quite different, or they may vanish.", "The magnetic order is undecided, since the lowest states are too close to rank with confidence."]}, "run_times": {"this_property": ["Our DFT code, r²SCAN+rVV10 single point with density of states (9 atoms, 6×6×6 k-mesh, 9×9×9 k-mesh for the density of states, spin-polarised): 3.2 min on 16 vCPUs (Intel Xeon)."]}}